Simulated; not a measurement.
{"formula": "Pd2In2O7", "space_group": "Fd-3m", "property": "large polarons", "method": {"name": "r²SCAN, by Fröhlich's model and Feynman's solution of it, from the band masses, the Born charges and the vibrations at Γ", "program": "dft", "known_error": "In our tests on six simple semiconductors and halides, the electrons' coupling lay within 20% of the value that follows from measurements in five (listed by Devreese, arXiv:cond-mat/0004497) and was half of it in CuCl (whose measured phonon we took from memory), and holes, edges of d or f bands and compounds of Pb, Bi or Po weren't tested."}, "notes": ["Spin–orbit coupling is left out. Where an edge is made of the levels of In, other than s levels, it can change that carrier's mass severalfold, and the other values change with the mass.", "Masses are in electron masses, at the polar phonons' energy from each band edge, and α is the Fröhlich coupling. The model leaves out short-range forces, which can trap a carrier whatever its α.", "Here k is in the reciprocal vectors of the cell that is given.", "The remaining notes are on the crystal's structure and ground state.", "The gap of an oxide of Zn, Cd, In or tetravalent Sn in r²SCAN is often half the real one."], "structure": {"origin_choice": 2, "cell": {"a": 9.943}, "sites": [["Pd", "16c", 0, 0, 0], ["In", "16d", 0.5, 0.5, 0.5], ["O", "8b", 0.375, 0.375, 0.375], ["O", "48f", 0.3413, 0.125, 0.125]], "relaxed_in": "r²SCAN", "starting_structure": "a calculated one from the Alexandria database"}, "values": {"electron_frohlich_coupling": 2.84, "electron_polaron_binding_meV": 117, "electron_polaron_mass_m_e": 12, "hole_frohlich_coupling": 1.62, "hole_polaron_binding_meV": 66, "hole_polaron_mass_m_e": 3.2, "mean_longitudinal_polar_phonon_meV": 40}, "ground_state": {"method": "r²SCAN", "program": "dft", "energy_above_hull_meV_per_atom": 0, "magnetic_order": "none"}, "notes_on_the_results": {"notes": ["ε∞ is 8.15 and ε₀ is 15.4, and 1/ε∞ − 1/ε₀, as a mean over directions, is 0.0575. The longitudinal polar modes that screen most lie between 22 and 88 meV. One mean stands for them only roughly.", "Electrons, at Γ: the conductivity mass is 6.4, and α uses ⟨√m⟩² = 6.4, over 2 bands. Summed over the polar modes, α is 2.84, and with a mean phonon of 40 meV the length √(ħ/2mω) is 3.9 Å. The polaron is bound by 117 meV, and its mass is 12. The bands' mixing, which is left out, would make the polaron heavier. So heavy a carrier, with so short a length, may really be a small polaron, which this model doesn't describe. Another valley at a point near k = (0.96, 0, 0), 0.05 eV further from the gap, is left out.", "Holes, at Γ: the conductivity mass is 2.4, and α uses ⟨√m⟩² = 2.1, over 3 bands. Summed over the polar modes, α is 1.62, and with a mean phonon of 40 meV the length √(ħ/2mω) is 6.8 Å. The polaron is bound by 65.7 meV, and its mass is 3.2. The bands' mixing, which is left out, would make the polaron heavier. By direction and band, the masses run from about 0.96 to 3.0 or more, so one mass stands for them only roughly."]}, "run_times": {"this_property": ["r²SCAN DFPT Γ-point phonons, permittivity and Born charges with their ground state (22 atoms, 4×4×4 k-mesh, further k-points of its own for the field's response): 54 s on 16 vCPUs (AMD EPYC).", "r²SCAN single point with band energies (22 atoms, 4×4×4 k-mesh, bands at 49 k-points): 12 s on 16 vCPUs (AMD EPYC).", "r²SCAN single point with band energies, 3 runs (22 atoms, 4×4×4 k-mesh): from 11 s (bands at 3 k-points) to 13 s (bands at 4 k-points) on 4 vCPUs (AMD EPYC), summing to 35 s.", "Together these used 20 vCPU-minutes."]}}